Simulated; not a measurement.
{"formula": "TiNb5Sb2", "space_group": "P-4m2", "property": "Mössbauer parameters", "of": {"nucleus": "121Sb"}, "method": {"name": "r²SCAN", "program": "dft", "known_error": "In our tests its isomer shifts missed 16 measured ones by 0.5 mm/s on average, and its quadrupole couplings missed 83 measured ones of various elements, three of them Sb's, by 10% in the median."}, "notes": ["The parameters are for atoms at rest. Velocities are for the γ ray of 37.13 keV. The coupling is eQVzz, for the ground level's tabulated quadrupole moment Q of −543 mb (Stone, IAEA, INDC(NDS)-0833, 2021).", "The isomer shift is against InSb, from the density at the nucleus by a straight line that is fitted to the measured shifts of 16 sites. In our tests that line put InSb itself at +0.47 mm/s, and not at zero. How well it ranks similar crystals hasn't been tested.", "Spin–orbit coupling is left out, which can move the gradients at and beside Sb. In our tests it moved some heavy elements' by next to nothing, and Bi's in Bi₂Se₃ by over half."], "structure": {"cell": {"a": 5.278, "c": 5.249}, "sites": [["Ti", "1a", 0, 0, 0], ["Nb", "1d", 0, 0, 0.5], ["Nb", "4k", 0.2497, 0.5, 0.2543], ["Sb", "2g", 0, 0.5, 0.7569]], "relaxed_in": "r²SCAN", "starting_structure": "a calculated one from the Open Quantum Materials Database"}, "values": {"sites": {"Sb": {"isomer_shift_mm_per_s": 3.25, "quadrupole_coupling_mm_per_s": 0.49, "Vzz_1e21_V_per_m2": -1.12, "asymmetry": 0.2, "Vzz_axis": "along c"}}}, "ground_state": {"method": "r²SCAN", "program": "dft", "energy_above_hull_meV_per_atom": 12, "magnetic_order": "none"}, "notes_on_the_results": {"notes": ["By Löwdin's projections, Sb's valence shell holds 1.36 s and 3.54 p electrons, of which the p orbital along the axis of Vzz holds 1.18 electrons, and the two across it 1.18 each on average. These counts move charge from anions to cations, so they compare only between sites with like neighbours, and to about 0.03 electron. In our tests an imbalance of under 0.2 electron followed the gradient poorly. In a few test crystals an s electron was worth about −19 mm/s of shift, and a p electron +1."]}, "run_times": {"this_property": ["r²SCAN single point with electric field gradients (8 atoms, 2,662 k-points): 25 s on 16 vCPUs (AMD EPYC).", "r²SCAN single point with electric field gradients (8 atoms, 1,296 k-points): 45 s on 4 vCPUs (AMD EPYC).", "r²SCAN single point (8 atoms, 588 k-points): 35 s on 4 vCPUs (AMD EPYC).", "Together these used 12 vCPU-minutes."]}}